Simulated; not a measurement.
{"formula": "K3Mo2O6F3", "space_group": "P6_3/mmc", "property": "electric field gradients and quadrupole couplings", "method": {"name": "r²SCAN", "program": "dft", "known_error": "In our tests on 74 crystals, 83 quadrupole couplings of various elements lay typically 10% from the measured ones, and within 25% four times in five, though small ones can be far off."}, "notes": ["The gradients are for atoms at rest. Vzz is the tensor's principal value of largest size. A coupling is the size of eQVzz/h, for the isotope's tabulated quadrupole moment Q (Stone, IAEA, INDC(NDS)-0833, 2021). A site's number counts its element's sites in the structure's order.", "The remaining notes are on the crystal's structure and ground state.", "In a wide-gap oxide of Ti, V, Nb, Ta, Mo or W, the gap in r²SCAN is typically 0 to 15% below the measured edge of absorption, by our tests."], "structure": {"cell": {"a": 5.892, "c": 14.841}, "sites": [["K", "2c", "1/3", "2/3", 0.25], ["K", "4f", "1/3", "2/3", 0.5498], ["Mo", "4e", 0, 0, 0.1387], ["O", "12k", 0.1565, 0.313, 0.093], ["F", "6h", 0.8605, 0.721, 0.25]], "relaxed_in": "r²SCAN", "starting_structure": "a guess, made by putting other elements into another crystal's structure, and relaxing or resizing it with learned potentials"}, "values": {"sites": {"K1": {"Vzz_1e21_V_per_m2": -1.22, "asymmetry": 0.0, "Vzz_axis": "along c", "isotope": "39K", "quadrupole_coupling_size_MHz": 1.78, "highest_NQR_line_MHz": 0.888}, "K2": {"Vzz_1e21_V_per_m2": 0.06, "asymmetry": 0.0, "Vzz_axis": "along c", "isotope": "39K", "quadrupole_coupling_size_MHz": 0.088, "highest_NQR_line_MHz": 0.044}, "Mo": {"Vzz_1e21_V_per_m2": 10.0, "asymmetry": 0.0, "isotope": "95Mo", "quadrupole_coupling_size_MHz": 5.33, "highest_NQR_line_MHz": 1.6}, "O": {"Vzz_1e21_V_per_m2": 1.95, "asymmetry": 0.44, "isotope": "17O", "quadrupole_coupling_size_MHz": 1.21, "highest_NQR_line_MHz": 0.35}, "F": {"Vzz_1e21_V_per_m2": -6.24, "asymmetry": 0.46}}}, "ground_state": {"method": "r²SCAN", "program": "dft", "energy_above_hull_meV_per_atom": 0, "magnetic_order": "none"}, "run_times": {"this_property": ["r²SCAN single point with electric field gradients (28 atoms, 147 k-points): 12 s on 16 vCPUs (Intel Xeon)."]}}